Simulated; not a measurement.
{"series": "Ru(dmpd)2* (dmpd is 2,4-dimethylpentadienyl, C7H11), on the clean faces of conductors", "what_changes": "the face", "about": "These values are gathered from the members' own records, and the series may have further members that aren't given here. A pair of members is compared in the methods that have both. The methods disagree on it if two put it in opposite orders, each by more than any stated margin, and it's otherwise too close to tell if one is within that margin. Signs are counted likewise. A percentage is null where the mean size is within the margin. Agreement between methods doesn't show that they're right.", "quantities": [{"quantity": "the energy of Ru(dmpd)2(g) → Ru(dmpd)2*, in eV", "methods_and_checks": ["Plane-wave PAW DFT. rev-vdW-DF2 made the structures and vibrations, from starts that learned potentials proposed, and r²SCAN+rVV10, optB88-vdW and RPBE are single points on those structures. optB88-vdW is close kin to rev-vdW-DF2, so their agreement shows little, and RPBE has no dispersion, so it binds large fragments too weakly. A star marks what is adsorbed. Each fragment is alone in its cell on a clean face, where a film that grows is crowded and rough. Energies are electronic, with no zero-point energy unless they say so. Against 9 binding energies of H, O and small molecules on Ru, Rh and Ir, derived from measurements, the mean absolute error was 0.33 eV (29% of the mean size) in rev-vdW-DF2, 0.49 (43%) in r²SCAN+rVV10, 0.33 (29%) in optB88-vdW and 0.29 (25%) in RPBE. In rev-vdW-DF2, all of them were too strong. RPBE's error is mostly that of NH₃ and two alkanes, which it binds too weakly or not at all. In rev-vdW-DF2, 7 differences between them of over 0.2 eV (0.61 on average) were 25% off, and 100% had the right sign. So rev-vdW-DF2 missed our pass mark (0.2 eV and 25%, with differences under 50% off and 85% right in sign). Trends between faces are barely tested. No measured case had a halogen, a precursor or a large ligand, or was on Mo or a compound. In all 26 whole reactions that were checked against tabulated enthalpies (of metal halides, carbonyls and RuO₄), all four methods put the way from the gaseous precursor to the film too far uphill, by a mean 1.6 to 1.9 eV a molecule (47% to 57% of the mean size). Their spread doesn't show this error, and how it's shared among the steps is unknown."], "members": [{"member": "Ru(0001)", "rev-vdW-DF2": -1.45, "r²SCAN+rVV10": -1.95, "optB88-vdW": -1.42, "RPBE": 0.96}, {"member": "Ru(10-11)", "rev-vdW-DF2": -1.82, "r²SCAN+rVV10": -2.33, "optB88-vdW": -1.81, "RPBE": 0.68}, {"member": "Ru(10-15)", "note": "In DFT 1 of its 4 starts didn't stay whole, and the lowest of those became Ru(CH3C(CH)CHC(CH2)CH3)(dmpd)* + H*, so this minimum may be a high and short-lived one, whose energy is no guide to how strongly the face binds it.", "rev-vdW-DF2": -4.76, "r²SCAN+rVV10": -5.45, "optB88-vdW": -4.5, "RPBE": -1.31}], "agreement": {"margin": 0.05, "all methods but RPBE": {"on_each_member's_sign": {"agree": 3, "disagree": 0}, "on_each_pair's_order": {"agree": 3, "disagree": 0}}, "all methods": {"on_each_member's_sign": {"agree": 1, "disagree": 2}, "on_each_pair's_order": {"agree": 3, "disagree": 0}}, "r²SCAN+rVV10 against rev-vdW-DF2": {"on_each_member's_sign": {"agree": 3, "disagree": 0}, "on_each_pair's_order": {"agree": 3, "disagree": 0}, "mean_difference": -0.567, "mean_absolute_difference_as_percent_of_the_mean_size": 21.2, "mean_absolute_difference_in_changes_between_members_as_percent_of_their_mean_size": 5.7}, "optB88-vdW against rev-vdW-DF2": {"on_each_member's_sign": {"agree": 3, "disagree": 0}, "on_each_pair's_order": {"agree": 3, "disagree": 0}, "mean_difference": 0.1, "mean_absolute_difference_as_percent_of_the_mean_size": 3.7, "mean_absolute_difference_in_changes_between_members_as_percent_of_their_mean_size": 7.6}, "RPBE against rev-vdW-DF2": {"on_each_member's_sign": {"agree": 1, "disagree": 2}, "on_each_pair's_order": {"agree": 3, "disagree": 0}, "mean_difference": 2.79, "mean_absolute_difference_as_percent_of_the_mean_size": 104.1, "mean_absolute_difference_in_changes_between_members_as_percent_of_their_mean_size": 31.4}}}]}